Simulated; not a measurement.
{"formula": "Y2Pt6Sn", "space_group": "C2/m", "property": "optical response and colour of a metal", "method": {"name": "r²SCAN", "program": "dft", "known_error": "In our tests on 21 metals, its reflectance near 633 nm missed the measured one by 4 percentage points in the median, but by 19 to 28 in copper, TiN and AuAl₂, and in an earlier test by 38 in VN."}, "notes": ["The spectrum is that of independent particles, without local fields or spin–orbit coupling. The free electrons' damping isn't calculated, but taken as 0.1 eV. The transitions between bands are smeared by 0.1 eV, and their lifetimes, which would smooth peaks and dips, are left out.", "A reflectance is a flat surface's at normal incidence, and the colour is that of its mirror reflection in daylight. They and ε are means over polarisations. The film is free-standing and has that mean ε, and the sunlight is AM1.5G. The sphere is far smaller than the wavelength, and a value for a range is a mean over photon energy.", "The lowest plasmon is taken as the first energy at which ε₁ rises through zero with an ε₂ under 2, or under 5 if that zero is sharp. The strongest peak of energy loss can lie far higher. Over 8 eV ε₁ often grazes zero, so the plasmon can be many eV wide, and another zero could have counted. Its energy hasn't been tested against measurement."], "values": {"unscreened_plasma_energy_of_free_electrons_eV": 3.49, "least_unscreened_plasma_energy_over_polarisations_eV": 3.18, "polarisation_of_plasmon_and_onset": "in the direction in which the crystal conducts best", "lowest_plasmon_eV": 12.43, "interband_onset_eV": null, "reflectance_percent": {"450 nm": 54, "550 nm": 56, "633 nm": 56, "650 nm": 57}, "permittivity_at_633_nm": {"ε1": -0.13, "ε2": 23}, "interband_ε2": {"0.5 eV": 66, "0.75 eV": 37, "1 eV": 31, "1.25 eV": 32, "1.5 eV": 29, "2 eV": 23, "3 eV": 13, "5 eV": 7.1}, "plasmonic_quality_−ε1/ε2_at_633_nm": 0.01, "colour_CIELAB": {"L*": 80, "a*": -1, "b*": 2, "C*": 2}, "sunlight_absorbed_by_an_opaque_piece_percent": 41, "daylight_through_a_10_nm_film_percent": 21, "width_of_hyperbolic_range_eV": 0.0, "absorption_of_a_small_sphere_in_water_um2_per_um3": {"400 to 700 nm": 15, "700 to 1350 nm": 4.6}, "mean_interband_ε2_from_800_to_2500_nm": 36}, "structure": {"cell": {"a": 9.7, "b": 5.649, "c": 6.394, "beta": 103.43}, "sites": [["Y", "4i", 0.356, 0, 0.1489], ["Pt", "4i", 0.1245, 0, 0.685], ["Pt", "8j", 0.1349, 0.2615, 0.3196], ["Sn", "2a", 0, 0, 0]], "relaxed_in": "r²SCAN", "starting_structure": "a guess, made by putting other elements into a known structure and scaling its cell"}, "ground_state": {"method": "r²SCAN", "program": "dft", "energy_above_hull_meV_per_atom": 53, "magnetic_order": "none"}, "notes_on_the_results": {"notes": ["The free electrons' plasma energy is 3.49 eV (3.8 at 43° from a, 3.5 at 30° from c and 3.2 along b). The plasmon is given for light polarised in the direction in which the crystal conducts best. With the transitions between bands, the lowest plasmon lies at 12.43 eV, where that polarisation's ε₁ rises through zero and ε₂, with the free electrons' part, is 1.7.", "For light polarised in the direction in which the crystal conducts best, the ε₂ of the transitions between bands is already over 1 at 0.3 eV, the lowest energy that is looked at, so no onset is given. A clear window, in which it stays under 1 just above the plasmon, is looked for only where the plasmon lies under 5 eV.", "At 633 nm, by axis, ε is −4.2 + 18i at 8° from a, 0.85 + 22i nearly perpendicular to the ab plane and 3.0 + 28i along b. Depending on the polarisation, the reflectance runs from 55 to 58%, a contrast of 2 points by the unrounded values.", "The absorption of a small sphere of it in water has no strong, clear peak between 0.5 and 5 eV, but rises to 69 μm² per μm³ by 5 eV. The sphere's plasmon needs ε₁ near −3.5 and a small ε₂.", "From 0.75 eV to 2.19 eV, ε₁ is negative for one polarisation and positive for another, and that is the widest of several such stretches. But to count as hyperbolic it has to be larger in size than ε₂ in both, and no such range is 0.05 eV wide. Within that stretch it comes nearest at 0.88 eV, where ε is −12 + 39i at 50° from a and 8.5 + 27i along b."]}, "run_times": {"this_property": ["r²SCAN single point with independent-particle optics (9 atoms, 384 k-points, 163 bands, k·p interpolation between the k-points): 5.2 min on 4 vCPUs (AMD EPYC)."]}}